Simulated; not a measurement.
{"fragment": "Ti(NH2)(HF)", "formula": "TiH3NF", "face": "TiN(100)", "about": "Part of a network of reactions for the thermal atomic layer deposition of TiN on itself. The slab was cut from the crystal at rev-vdW-DF2's lattice (a = 4.230 Å), and is 6.4 Å thick, with its lowest 50% of atoms held and N and Ti outermost. In rev-vdW-DF2 it had the lowest surface energy of 6 endings with the film's own formula, of 6 low-index faces that aren't polar, each in its smallest cell. In rev-vdW-DF2's tests of this slab with Cl, CO and an adatom, a finer k-mesh than the energies' moved an energy of adsorption by up to 0.03 eV (1.4%), a wider cell (where the site was the same) by 0.010 eV (0.5%), and more held layers by 0.12 eV (6.2%), where the percentages are of those energies' mean size. Its low work function can bring the program's warning of density in the vacuum, but 7.5 Å more vacuum moved the energies of NH₃, NH₂ and Br by under 0.001 eV (0.1% of their binding). Vibrations are taken on a rigid slab, so by the reduced mass the stretch of a bond to one of its N, other than H's, can be a quarter or more too low.", "method": "Plane-wave PAW DFT. rev-vdW-DF2 made the structures and vibrations, from starts that learned potentials proposed, and r²SCAN+rVV10, optB88-vdW and RPBE are single points on those structures. optB88-vdW is close kin to rev-vdW-DF2, so their agreement shows little, and RPBE has no dispersion, so it binds large fragments too weakly. A star marks what is adsorbed. Each fragment is alone in its cell on a clean face, where a film that grows is crowded and rough. Energies are electronic, with no zero-point energy unless they say so. The slab is Ti48N48, with its lowest 48 atoms held, in a cell of 1.07 nm² by 25 Å, with a dipole correction. Its k-mesh is 2×2 shifted for structures and 3×3 for energies, which are extrapolated from a Gaussian smearing of 0.2 eV. Each energy had a search for lower electronic states. rev-vdW-DF2's also tested for a magnet, and the other methods have spin only where it found one. Free molecules and solids were relaxed in rev-vdW-DF2 too, in cells and meshes of their own, and each method has one cutoff for them and the slab. Atoms count as bonded within 1.22 times the sum of their covalent radii plus 0.1 Å, and hollows of different stacking aren't told apart. Wavenumbers are with the slab held still, so by the reduced mass the stretch of a bond to one of its atoms is too low, by up to about half where that atom is much the lighter.", "search": "The learned potential PET-MAD relaxed 112 starts, which were made by docking it at random sites. It then tried 64 changes to the lowest. Another learned potential relaxed 144 more starts. DFT relaxed 2 of the proposed structures.", "known_errors": ["Against 9 binding energies of H, O and small molecules on Ru, Rh and Ir, derived from measurements, the mean absolute error was 0.33 eV (29% of the mean size) in rev-vdW-DF2, 0.49 (43%) in r²SCAN+rVV10, 0.33 (29%) in optB88-vdW and 0.29 (25%) in RPBE. In rev-vdW-DF2, all of them were too strong. RPBE's error is mostly that of NH₃ and two alkanes, which it binds too weakly or not at all. In rev-vdW-DF2, 7 differences between them of over 0.2 eV (0.61 on average) were 25% off, and 100% had the right sign. So rev-vdW-DF2 missed our pass mark (0.2 eV and 25%, with differences under 50% off and 85% right in sign). Trends between faces are barely tested. No measured case had a halogen, a precursor or a large ligand, or was on Mo or a compound.", "In all 26 whole reactions that were checked against tabulated enthalpies (of metal halides, carbonyls and RuO₄), all four methods put the way from the gaseous precursor to the film too far uphill, by a mean 1.6 to 1.9 eV a molecule (47% to 57% of the mean size). Their spread doesn't show this error, and how it's shared among the steps is unknown.", "A random 75 early fragments were searched again, about three times as hard and from another seed. In rev-vdW-DF2 that found a state over 0.1 eV lower (3% of a mean formation energy) in 6 of them, by at most 0.8 eV. The larger ones among them had had about 50 to 65 starts on PET-MAD, where later ones have 112."], "first_starts_that_became_something_else_on_PET-MAD": {"Ti(NH2)F* + H*": 82, "Ti(NH3)F*": 18, "TiH(NH2)F*": 6}, "outcome": "No minimum was found in which it stays whole. In rev-vdW-DF2 the lowest of its starts relaxed to TiH(NH2)F*.", "run_times": ["a search for a fragment's poses with the learned potential PET-MAD (102 atoms): 393 s on 16 vCPUs (Intel Xeon).", "relaxations with a learned potential, and not DFT (102 atoms): 19 s on one shared H100.", "rev-vdW-DF2 relaxation of a slab, 3 runs (96 to 102 atoms): 72 to 429 s each on 16 vCPUs (AMD EPYC, Intel Xeon).", "rev-vdW-DF2 single point on a slab, with a search for lower electronic states, 2 runs (96 atoms): 53 to 339 s each on 16 vCPUs (AMD EPYC, Intel Xeon).", "r²SCAN+rVV10 single point on a slab, with a search for lower electronic states (96 atoms): 141 s on 16 vCPUs (AMD EPYC).", "optB88-vdW single point on a slab, with a search for lower electronic states (96 atoms): 53 s on 16 vCPUs (AMD EPYC).", "RPBE single point on a slab, with a search for lower electronic states (96 atoms): 125 s on 16 vCPUs (Intel Xeon)."]}